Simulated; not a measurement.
{"formula": "Cd4BeS5", "space_group": "I-4", "property": "point defect", "of": {"defect": "Cl on S's site", "site": ["S", "2c", 0, 0.5, 0.25]}, "method": {"name": "HSE06 supercell at one k-point, with the atoms held where r²SCAN left them after a search in PBEsol, and corrected for its size", "program": "VASP 6.6.1, with our DFT code for the band gap and the permittivities, and pydefect 0.10.1 for the correction"}, "notes": ["Only the nearest neighbours are listed, so longer bonds may be left out.", "The remaining notes are on the crystal's structure and ground state.", "The gap in r²SCAN is typically 20 to 30% too narrow, by our tests."], "caution": "Some of these results are doubtful; see the notes after them.", "values": {"host_band_gap_eV": 2.6, "stable_charges": [1, 0], "transition_levels": [{"charges": "+1/0", "above_valence_band_eV": 2.56, "below_conduction_band_eV": 0.03, "kind": "shallow donor"}]}, "structure": {"cell": {"a": 8.922, "c": 5.691}, "sites": [["Cd", "8g", 0.1045, 0.2902, 0.4999], ["Be", "2a", 0, 0, 0], ["S", "2c", 0, 0.5, 0.25], ["S", "8g", 0.0837, 0.8217, 0.786]], "relaxed_in": "r²SCAN", "starting_structure": "a calculated one, made by putting other elements into a structure from the Materials Project or the Crystallography Open Database and relaxing it with the learned potential PET-OMat"}, "ground_state": {"method": "r²SCAN", "program": "our DFT code", "energy_above_hull_meV_per_atom": 25, "magnetic_order": "none"}, "notes_on_the_results": {"notes": ["Charges from +1 to −1 were calculated, in a supercell of 50 atoms whose images lie 10.6 Å apart. There, at one mean-value k-point, away from Γ, VASP relaxed eleven defect structures with PBEsol, and then, with r²SCAN, the best at each charge that the defect held. A relaxation stops, often at its first step in the second functional, once it is predicted to gain under 4 meV more in the first or 8 meV in the second, and that gain is counted. One that runs out of steps may have up to 50 meV left. The size correction (after Kumagai and Oba) uses a static permittivity of 9.1. Of two sites it is on the one that is lowest at a charge of +1, by 0.09 eV in PBEsol. Its other charges were started only there, and on another site its levels may differ.", "VASP then ran HSE06 on two of the defect's structures and on the perfect cell, with the atoms held. Those are the states that were stable in r²SCAN or might become so, and the hybrid hasn't tested any other charge. The valence-band top is the perfect cell's highest level, moved by r²SCAN's step from its k-point to the true top, and the gap of 2.6 eV is HSE06's by our DFT code.", "As the Fermi level rises through the gap, the defect's charge goes from +1 to 0. (+1/0) is shallow: no deeper state of its electron was found, and a hydrogen-like model with a calculated band mass of 0.2 free-electron masses binds it by roughly 0.033 eV. No negative state was found to be stable in the gap.", "Counting from the valence-band top, the study from r²SCAN's energies, in the same gap, has (+1/0) shallow, about 0.033 eV from the conduction-band bottom by a hydrogen-like model.", "At a charge of +1, it has 4 Cd at 2.74 Å, where S had 4 Cd at 2.53 Å.", "In HSE06 some of the charge is in a band at a charge of 0, so that state is left out.", "At a charge of −1 the extra electrons spread widely from each of the search's usual starting structures that settled in PBEsol, whose conduction band lies too low. So three distorted starting structures were relaxed again at a k-point where that band lies 0.87 eV higher. The lowest structure that kept those electrons localised was relaxed in r²SCAN at the usual k-point, and kept them there too.", "These further numbers aren't settled. A state at a charge of 0 isn't counted, since some of the charge is in a band. If it is counted, then by HSE06's own states, at +1 and 0, (+1/0) lies 0.48 eV inside the conduction band. The energy of so spread an electron depends on the cell. At its one k-point, the perfect crystal's lowest empty level lies 0.87 eV above the conduction-band bottom, and the electron gains up to 0.12 eV by exchange with itself.", "A shallow level's depth isn't the hybrid's own, since the model takes its mass and permittivity from the study in r²SCAN. HSE06 often makes so wide a gap too narrow, by a few tenths of an eV or, in the widest, by over 2 eV, so levels may lie further from one edge or both than is given, and one just inside the true gap may be missed."], "on_the_method": {"known_error": "Twenty donors' levels were 0.13 eV from measured ones on average, but the eight deeper than 0.1 eV were 0.3 off and the worst 1.2."}}, "run_times": {"this_property": ["Our DFT code, r²SCAN single point (10 atoms, 45 k-points): 7 s on 4 vCPUs (Intel Xeon 6975P-C).", "Our DFT code, HSE06 single point (10 atoms, 45 k-points): 35 s on 16 vCPUs (AMD EPYC).", "Our DFT code, r²SCAN single point with band energies (10 atoms, 5×5×5 k-mesh, bands at 4 k-points): 13 s on 4 vCPUs (AMD EPYC).", "Our DFT code, r²SCAN DFPT Γ-point phonons, permittivity and Born charges with their ground state (10 atoms, 81 k-points, further k-points of its own for the field's response): 49 s on 16 vCPUs (AMD EPYC).", "pydefect, finite-size charge corrections, 12 runs: 2 to 3 s each on 4 vCPUs, summing to 28 s.", "Its runs, timed or not, include those on the perfect crystal, and the semilocal search for the defect's structures."]}}